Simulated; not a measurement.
{"formula": "Na2ReO3", "space_group": "P6_3/mcm", "property": "effective masses", "method": {"name": "r²SCAN without spin–orbit coupling or phonons, as the bare bands' conductivity masses, averaged over each edge's carriers at 300 K", "program": "The DFT code and BoltzTraP2 26.3.1", "known_error": "We have no test on bands as narrow as its holes', whose masses depend strongly on the functional, and whose real carriers often hop as small polarons, while in our tests the electrons' masses of 12 semiconductors were 8% off HSE06's."}, "notes": ["A carrier's mass is the harmonic mean over directions.", "The distance to the next band is the least at one k-point, among the states within 0.1 eV of the edge.", "Spin–orbit coupling on its heavy atoms can change the masses markedly.", "Values are capped at 50 mₑ. A heavier mass is only rough, and the interpolation's noise can make it far too light.", "The remaining notes are on the crystal's structure and ground state.", "The gap in r²SCAN is typically 20 to 30% too narrow, by our tests."], "structure": {"cell": {"a": 5.551, "c": 12.112}, "sites": [["Na", "4c", "1/3", "2/3", 0.25], ["Na", "4d", "1/3", "2/3", 0], ["Re", "4e", 0, 0, 0.1552], ["O", "12k", 0.3195, 0, 0.1235]], "relaxed_in": "r²SCAN", "starting_structure": "a calculated one from the Materials Project"}, "values": {"electron_mass_mₑ": 0.86, "electron_masses_by_direction_mₑ": {"in the ab plane": "over 50", "along c": 0.29}, "electron_density_of_states_mass_mₑ": 8.7, "effective_density_of_conduction_states_at_300_K_per_cm3": 6.4e+20, "conduction_bottom_at": "Γ", "distance_to_the_next_conduction_band_eV": 0.28, "hole_mass_mₑ": 3.5, "hole_masses_by_direction_mₑ": {"in the ab plane": 2.8, "along c": 7.7}, "hole_density_of_states_mass_mₑ": 7.0, "effective_density_of_valence_states_at_300_K_per_cm3": 4.7e+20, "valence_top_at": "M", "distance_to_the_next_valence_band_eV": 0.0}, "ground_state": {"method": "r²SCAN", "program": "dft", "energy_above_hull_meV_per_atom": 0, "magnetic_order": "none"}, "notes_on_the_results": {"notes": ["Electrons, whose edge lies at Γ: 480 mₑ in the ab plane and 0.29 along c, with a harmonic mean of 0.86. Their density-of-states mass, with all bands and valleys, is 8.69 mₑ. At the edge's own wavevector, the next band lies 0.48 eV higher. Among the states within 0.1 eV of the edge, that vertical distance falls to about 0.28 eV."]}, "run_times": {"this_property": ["r²SCAN single point with band energies, 5 runs (24 atoms, 32 k-points): from 8 s (bands at 30 k-points) to 20 s (bands at 245 k-points) on 16 vCPUs, summing to 71 s.", "BoltzTraP2, band interpolation and Boltzmann transport (24 atoms, 9 bands, 387 irreducible k-points): 6 s on 4 vCPUs (AMD EPYC).", "Together these used 19 vCPU-minutes."]}}